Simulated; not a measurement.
{"formula": "Sc12Co6Ge", "space_group": "Im-3", "property": "electric field gradients and quadrupole couplings", "method": {"name": "r²SCAN", "program": "dft", "known_error": "In our tests on 74 crystals, none a known magnet or with a U, 83 quadrupole couplings lay typically 10% from the measured ones, but small ones can be far off, and in four salts with nearly degenerate d orbitals Fe's Mössbauer splittings were mostly 1.6 to 3 times too large."}, "notes": ["The gradients are for atoms at rest. Vzz is the tensor's principal value of largest size. A coupling is the size of eQVzz/h, for the isotope's tabulated quadrupole moment Q (Stone, IAEA, INDC(NDS)-0833, 2021).", "The gradients are those of the magnetic state, whose order, uneven filling of the orbitals or slight distortion can give a site a gradient or an asymmetry that the structure's symmetry forbids. Where it makes a site's atoms differ, the largest is given. An NQR line leaves out the hyperfine field of that order, which would split it.", "The remaining notes are on the crystal's structure and ground state.", "r²SCAN puts the magnetic metals Cr, Fe and Co too low in energy beside many of their compounds, so one that has been made can seem unstable, most of all where that element is among its competing phases.", "r²SCAN can give a metal moments that are too large, or that the real one lacks, and can choose the wrong order."], "caution": "Some of these results are doubtful; see the notes after them.", "values": {"sites": {"Sc": {"Vzz_1e21_V_per_m2": -2.33, "asymmetry": 0.22, "Vzz_axis": "at 78° to its shortest bond (to Co)", "isotope": "45Sc", "quadrupole_coupling_size_MHz": 12.4, "highest_NQR_line_MHz": 2.65}, "Co": {"Vzz_1e21_V_per_m2": 6.13, "asymmetry": 0.63, "isotope": "59Co", "quadrupole_coupling_size_MHz": 62.2, "highest_NQR_line_MHz": 12.8}, "Ge": {"Vzz_1e21_V_per_m2": 0.0}}}, "structure": {"cell": {"a": 8.91}, "sites": [["Sc", "24g", 0, 0.197, 0.2939], ["Co", "12e", 0.1196, 0, 0.5], ["Ge", "2a", 0, 0, 0]], "relaxed_in": "r²SCAN", "starting_structure": "a calculated one from the Alexandria database"}, "ground_state": {"method": "r²SCAN", "program": "dft", "energy_above_hull_meV_per_atom": 63, "magnetic_order": "ferrimagnetic"}, "notes_on_the_results": {"notes": ["At Co, a coarser mesh of k-points may change the gradient by up to a quarter, or by 0.04 × 10²¹ V/m² where it is small."]}, "run_times": {"this_property": ["r²SCAN single point with electric field gradients, 2 runs (19 atoms, spin-polarised): 50 s (256 k-points) and 67 s (500 k-points) on 16 vCPUs (AMD EPYC)."]}}